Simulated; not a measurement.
{"formula": "LaCuTeS", "space_group": "P2_1/c", "property": "refractive index and optical absorption", "method": {"name": "r²SCAN by independent particles, moved to HSE06's gap, without excitons, local fields, phonons or spin–orbit coupling", "program": "dft", "known_error": "In our tests on 54 crystals with direct gaps over 1.2 eV, it missed the refractive index measured below the gap by 3% on average, while Abbe numbers were about a quarter too high, and absorption near the edge was often only half the measured."}, "notes": ["If p, d or f levels of Te form a band edge, spin–orbit coupling mixes them, which can brighten a weak or forbidden transition, though not one that parity forbids, and can shrink the spread between polarisations. r²SCAN misplaces the f levels of La, so the transitions from or to them are unreliable.", "The onsets share the error of HSE06's gap. In our tests on 80 compounds of Cu or Ag, HSE06 missed the measured gap by 0.35 eV on average, and was usually too narrow.", "The remaining notes are on the crystal's structure and ground state.", "r²SCAN puts Cu's and Ag's filled d levels too high, so such a compound's gap is typically 0.6 to 1.1 eV too narrow, and can close.", "With spin–orbit coupling a gap in r²SCAN is usually too narrow, so it needn't be nearer the real one than the gap without."], "caution": "Some of these results are doubtful; see the notes after them.", "structure": {"cell": {"a": 6.514, "b": 7.792, "c": 7.512, "beta": 94.69}, "sites": [["La", "4e", 0.1428, 0.0292, 0.2765], ["Cu", "4e", 0.4289, 0.6541, 0.4564], ["Te", "4e", 0.3805, 0.1088, 0.7228], ["S", "4e", 0.0948, 0.7277, 0.4999]], "relaxed_in": "r²SCAN", "starting_structure": "a measured one from the Crystallography Open Database"}, "values": {"refractive_index_at_long_wavelengths": 3.17, "electronic_permittivity": 10.0, "refractive_index_at_589_nm": 3.78, "refractive_index_at_589_nm_by_polarisation": {"at 20° from a": 3.51, "along b": 3.84, "at 16° from c": 3.97}, "birefringence_at_long_wavelengths": 0.179, "birefringence_at_589_nm": 0.464, "abbe_number": null, "onset_of_direct_absorption_at_1_per_μm_eV": 1.1, "onset_above_band_gap_eV": 0.04, "onset_of_direct_absorption_at_10_per_μm_eV": 2.27, "direct_absorption_at_589_nm_per_μm": 5.3, "efficiency_of_an_ideal_solar_cell_0.5_μm_thick_by_direct_absorption_percent": 29.8}, "ground_state": {"method": "r²SCAN", "program": "dft", "energy_above_hull_meV_per_atom": 0, "magnetic_order": "none"}, "notes_on_the_results": {"notes": ["Every transition is moved up by 0.38 eV, which makes the least direct gap 1.06 eV, as in HSE06. That is also its band gap.", "The transition across r²SCAN's least direct gap, at Γ, is weak: its Kane energy 2|p|²/m is 0.99 eV, as a mean over polarisations. That is summed over the 2 transitions within about 0.03 eV of the lowest. The first transition at that point whose mean Kane energy is 1 eV or more lies 2.70 eV higher.", "Some polarisation reaches 1 per μm at 1.07 eV, and at 1.66 eV all of them do, a spread of 0.59 eV. The first polarisation lies at 27° from c and the last at 41° from a, 72° apart.", "Up to 8 eV, the mean ε₂, smoothed, has a peak of 12 at 3.2 eV.", "Light of 589 nm lies above the direct gap, so the index there is the real part of a complex one, which we haven't tested and which can change fast with the wavelength. The mean index rises by 0.4790 from 656 to 486 nm, for an Abbe number of 5.8, which doesn't count, since the crystal absorbs at or near those wavelengths.", "Sunlight (AM1.5G) offers 45.1 mA/cm² above the band gap of 1.06 eV, of which a film 500 nm thick on a mirror, with no reflection at its front, absorbs 42.0. With only the radiative loss of a perfect absorber with that gap, a film's efficiency would be 29.8%.", "Spin–orbit coupling, which is left out, narrows the least direct gap by 0.19 eV, and may move the onsets by as much. The absorption at 589 nm could then be much stronger."]}, "run_times": {"this_property": ["HSE06 single point (16 atoms, 48 k-points): 30 s on 32 vCPUs (AMD EPYC).", "HSE06 single point (16 atoms, 48 k-points): 2.9 min on 32 vCPUs (AMD EPYC).", "r²SCAN single point with independent-particle optics (16 atoms, 90 k-points, 119 empty bands): 34 min on 4 vCPUs (AMD EPYC).", "r²SCAN single point with independent-particle optics (16 atoms, 90 k-points, 1 k-point for the optics, 72 empty bands): 22 s on 16 vCPUs (AMD EPYC).", "Together these used 4.2 vCPU-hours."]}}